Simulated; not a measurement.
{"formula": "LaMg5Sn2", "space_group": "Immm", "property": "optical response and colour of a metal", "method": {"name": "r²SCAN", "program": "dft", "known_error": "In our tests on 21 metals, its reflectance near 633 nm missed the measured one by 4 percentage points in the median, but by 19 to 28 in copper, TiN and AuAl₂, and in an earlier test by 38 in VN."}, "notes": ["The spectrum is that of independent particles, without local fields or spin–orbit coupling. The free electrons' damping isn't calculated, but taken as 0.1 eV. The transitions between bands are smeared by 0.1 eV, and their lifetimes, which would smooth peaks and dips, are left out.", "A reflectance is a flat surface's at normal incidence, and the colour is that of its mirror reflection in daylight. They and ε are means over polarisations. The film is free-standing and has that mean ε, and the sunlight is AM1.5G. The sphere is far smaller than the wavelength, and a value for a range is a mean over photon energy. The dip is the lowest clear local minimum from 390 to 750 nm, and its place is only rough.", "r²SCAN misplaces the f levels of La, so the transitions from or to them are unreliable.", "The lowest plasmon is taken as the first energy at which ε₁ rises through zero with an ε₂ under 2, or under 5 if that zero is sharp. The strongest peak of energy loss can lie far higher. Over 8 eV ε₁ often grazes zero, so the plasmon can be many eV wide, and another zero could have counted. Its energy hasn't been tested against measurement."], "structure": {"cell": {"a": 4.448, "b": 8.645, "c": 10.713}, "sites": [["La", "2a", 0, 0, 0], ["Mg", "2d", 0.5, 0, 0.5], ["Mg", "8l", 0, 0.1819, 0.3546], ["Sn", "4j", 0.5, 0, 0.2313]], "relaxed_in": "r²SCAN", "starting_structure": "a calculated one from the Alexandria database"}, "values": {"unscreened_plasma_energy_of_free_electrons_eV": 3.28, "least_unscreened_plasma_energy_over_polarisations_eV": 2.06, "polarisation_of_plasmon_and_onset": "along b", "lowest_plasmon_eV": 11.7, "interband_onset_eV": null, "reflectance_percent": {"450 nm": 62, "550 nm": 57, "633 nm": 57, "650 nm": 58}, "permittivity_at_633_nm": {"ε1": -1.4, "ε2": 21}, "dip_in_reflectance": {"wavelength_nm": 580, "reflectance_percent": 56}, "interband_ε2": {"0.5 eV": 56, "0.75 eV": 49, "1 eV": 37, "1.25 eV": 33, "1.5 eV": 26, "2 eV": 20, "3 eV": 15, "5 eV": 3.3}, "plasmonic_quality_−ε1/ε2_at_633_nm": 0.07, "colour_CIELAB": {"L*": 80, "a*": 1, "b*": -4, "C*": 5}, "sunlight_absorbed_by_an_opaque_piece_percent": 39, "daylight_through_a_10_nm_film_percent": 21, "width_of_hyperbolic_range_eV": 0.0, "absorption_of_a_small_sphere_in_water_um2_per_um3": {"400 to 700 nm": 14, "700 to 1350 nm": 4.4}, "mean_interband_ε2_from_800_to_2500_nm": 39}, "ground_state": {"method": "r²SCAN", "program": "dft", "energy_above_hull_meV_per_atom": 77, "magnetic_order": "none"}, "notes_on_the_results": {"notes": ["The free electrons' plasma energy is 3.28 eV (3.4 along a, 4.1 along b and 2.1 along c). The plasmon is given for light polarised along b, where the crystal conducts best. With the transitions between bands, the lowest plasmon lies at 11.70 eV, where that polarisation's ε₁ rises through zero and ε₂, with the free electrons' part, is 0.24.", "For light polarised along b, the ε₂ of the transitions between bands is already over 1 at 0.3 eV, the lowest energy that is looked at, so no onset is given. A clear window, in which it stays under 1 just above the plasmon, is looked for only where the plasmon lies under 5 eV.", "At 633 nm, by axis, ε is 1.9 + 22i along a, −8.4 + 16i along b and 2.2 + 24i along c. Depending on the polarisation, it reflects 54% along a, 62% along b and 55% along c, a contrast of 9 points by the unrounded values.", "The absorption of a small sphere of it in water has no strong, clear peak between 0.5 and 5 eV, but rises to 125 μm² per μm³ by 5 eV. The sphere's plasmon needs ε₁ near −3.5 and a small ε₂.", "From 0.3 eV, the lowest energy that is looked at, to 2.44 eV, ε₁ is negative for one polarisation and positive for another. But to count as hyperbolic it has to be larger in size than ε₂ in both, and no such range is 0.05 eV wide. Within that stretch it comes nearest at 1.07 eV, where ε is 11 + 28i along a, −18 + 45i along b and 3.5 + 36i along c."]}, "run_times": {"this_property": ["r²SCAN single point with independent-particle optics (8 atoms, 288 k-points, 72-point k-mesh for the optics, 116 bands, k·p interpolation between the k-points): 74 s on 4 vCPUs (AMD EPYC)."]}}